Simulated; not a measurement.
{"formula": "PuRhPdAu", "space_group": "Pmmm", "property": "electric field gradients and quadrupole couplings", "method": {"name": "r²SCAN", "program": "our DFT code", "known_error": "These runs use our DFT code's usual PAW data, as the ground state did."}, "notes": ["The gradients are for atoms at rest. Vzz is the tensor's principal value of largest size. A coupling is the size of eQVzz/h, for the isotope's tabulated quadrupole moment Q (Stone, IAEA, INDC(NDS)-0833, 2021).", "Spin–orbit coupling is left out, which can move the gradients at and beside Pu and Au. In our tests it moved some heavy elements' by next to nothing, and Bi's in Bi₂Se₃ by over half.", "The gradients are those of the magnetic state, whose order, uneven filling of the orbitals or slight distortion can give a site a gradient or an asymmetry that the structure's symmetry forbids. Where it makes a site's atoms differ, the largest is given. An NQR line leaves out the hyperfine field of that order, which would split it.", "The remaining notes are on the crystal's structure and ground state.", "A partly filled 5f shell has several states in r²SCAN, and a calculation can end in one that is up to 0.1 eV per atom above the lowest, with another gap and another ranking of the magnetic orders. In our tests, r²SCAN's volumes for metals with moments on plutonium ran from 6% too small to 10% too large.", "The ground state's moments on plutonium are the spins alone, without the orbital moments that spin–orbit coupling brings. The real moments on plutonium, and their order, may be quite different, and in many such metals they vanish.", "DFT can miss strong correlation in the 5f bands of plutonium, so the real states at the Fermi level may be quite different.", "r²SCAN can give a metal moments that are too large, or that the real one lacks, and can choose the wrong order."], "caution": "Some of these results are doubtful; see the notes after them.", "structure": {"cell": {"a": 3.87, "b": 4.152, "c": 4.443}, "sites": [["Pu", "1a", 0, 0, 0], ["Rh", "1f", 0.5, 0.5, 0], ["Pd", "1d", 0.5, 0, 0.5], ["Au", "1g", 0, 0.5, 0.5]], "relaxed_in": "r²SCAN", "starting_structure": "a calculated one from the Alexandria database"}, "values": {"sites": {"Pu": {"Vzz_1e21_V_per_m2": null}, "Rh": {"Vzz_1e21_V_per_m2": -8.54, "asymmetry": 0.04}, "Pd": {"Vzz_1e21_V_per_m2": -9.44, "asymmetry": 0.11, "isotope": "105Pd", "quadrupole_coupling_size_MHz": 151, "highest_NQR_line_MHz": 45.1}, "Au": {"Vzz_1e21_V_per_m2": -15.4, "asymmetry": 0.0, "Vzz_axis": "along a", "isotope": "197Au", "quadrupole_coupling_size_MHz": 204, "highest_NQR_line_MHz": 102}}}, "ground_state": {"method": "r²SCAN", "program": "our DFT code", "energy_above_hull_meV_per_atom": 0, "magnetic_order": "antiferromagnetic"}, "notes_on_the_results": {"notes": ["In 10²¹ V/m², Vzz comes out as −7.38 (asymmetry 0.25) at Pu. That isn't given as a value, since the f shell may be partly filled, and this calculation can't be relied on for which of its orbitals are filled.", "By Löwdin's projections in our DFT code, Au's d orbitals hold 9.58 electrons, and dxy + dx²−y² − (dxz + dyz)/2 − dz² is −0.05, with z along the axis of Vzz. These counts move charge from anions to cations, so they compare only between sites with like neighbours, and to about 0.03 electron. A positive imbalance makes Vzz more positive, but uneven p orbitals, which aren't counted, often outweigh it.", "The gradient at Pd is what is left of large parts that cancel. In our repeats of gradients over 0.3 × 10²¹ V/m² that passed our other checks, our DFT code's and VASP's sizes differed by over a quarter at 3 of 36 sites of Pd.", "The gradient at Au is less sure than the known error says. Those of linear gold(I) were 11 to 38% too small, and those of square-planar gold(III) up to 1.9 mm/s off, most of all where the measured one is near zero.", "At Rh and Pd, a coarser mesh of k-points may change the gradient by up to a quarter, or by 0.04 × 10²¹ V/m² where it is small.", "The remaining notes are on the crystal's structure and ground state.", "Spin–orbit coupling takes the ground state's density of states at the Fermi level from 0.45 to 0.34 per eV per atom."]}, "run_times": {"this_property": ["Our DFT code, r²SCAN single point with electric field gradients (8 atoms, 2,730 k-points, spin-polarised): 2.9 min on 16 vCPUs (Intel Xeon).", "Our DFT code, r²SCAN single point with electric field gradients on a coarser k-mesh as a check (8 atoms, 1,320 k-points, spin-polarised): 3.6 min on 16 vCPUs (Intel Xeon).", "Our DFT code, r²SCAN single point (8 atoms, 576 k-points, spin-polarised): 27 s on 16 vCPUs (AMD EPYC).", "Together these used 1.9 vCPU-hours."]}}